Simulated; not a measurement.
{"material": "amorphous Sn₄₅Ga₃₇In₁₈ oxide", "family": "amorphous oxide semiconductors", "design": {"base": "Sn", "second": "In", "second_percent": 18, "third": "Ga", "third_percent": 37, "fourth": null, "fourth_percent": 0}, "nominal_atomic_percent": {"Ga": 13.58, "In": 6.61, "O": 63.3, "Sn": 16.51}, "method": "One cell of this glass, which learned potentials quenched from the melt and DFT then relaxed. One cell's values scatter about the glass's. Springs kept the hot anions from pairing. So fast a quench leaves more disorder than a real glass has, and the composition may really crystallise or unmix. VASP then calculated the cells in r²SCAN+rVV10 at one k-point, without spin. A cell counts as relaxed if no force is over 0.15 eV/Å. A learned potential proposes how the ions follow a strain or a field, and directions in which it slides are pinned. That can leave one cell's modulus a fifth too high. The moduli are Voigt's averages, an upper bound. Neighbours are counted within 1.32 times the cation's usual distance to its three nearest anions, and their means are over the cations. The mean bond length averages each kind of bond's median. The formation energy is from the elements' crystals and molecules, whose runs had their own cutoff and k-meshes, with no correction. The electrons' responses are plain r²SCAN's. ε∞ is from our DFT code, by perturbation theory on a 3×3×3 mesh, with the cells as VASP had relaxed them. The ions' part of κ is VASP's, with Born charges from a finite field at one k-point. The spectrum is VASP's, of independent electrons on a 3×3×3 mesh, with the empty bands raised by HSE06's shift. Tauc's line is fitted where α is 30,000 to 200,000 per cm, and no gap is given where it ends well below the cells' lowest transitions. The index is at 633 nm, from our DFT code's ε∞, with that spectrum's dispersion.", "check_against_measurements": {"summary": "Against measurements on dense films and bulk glasses of oxides and oxynitrides, this method's mean error, and its root-mean-square error in a change, were: density 1% low and 5% (45 cases); Young's modulus 18% low and 21% (29 cases); index 1% high and 3% (34 cases); dielectric constant κ 3% low and 37% (76 cases); Tauc gap 13% low and 23% (31 cases, and 1 with no value). Over amorphous materials of all sorts, they were 1% high and 2% for 50 bond lengths, and 1% high and 13% for 53 coordination numbers. No formation energy or thermal conductivity was compared. Those cases had ε∞ from VASP's finite field at one k-point, so the index and κ with our DFT code's ε∞ haven't been compared with measurements.", "properties": {"density": {"bar": "met", "least_change_taken_as_resolved": "12%"}, "Young's modulus": {"bar": "missed, with an error in a change of 21% (23% among films), against a bar of 11% and 64% for predicting no change", "least_change_taken_as_resolved": "26%"}, "refractive index": {"bar": "missed, with an error in a change of 4.1% among films, against a bar of 3.5% and 19% for predicting no change", "least_change_taken_as_resolved": "7%"}, "dielectric constant κ": {"bar": "missed, with an error in a change of 37% (45% among films), against a bar of 15% and 90% for predicting no change", "least_change_taken_as_resolved": "57%"}, "mean bond length": {"bar": "missed, with an error in a change of 2.7% among films, against a bar of 2% and 22% for predicting no change", "least_change_taken_as_resolved": "4%"}, "mean coordination number": {"bar": "missed, with an error in a change of 13% (15% among films), against a bar of 10% and 69% for predicting no change", "least_change_taken_as_resolved": "17%"}}}, "atoms_in_the_cell": {"Ga": 14, "In": 6, "O": 64, "Sn": 17}, "density_g_per_cm3": 6.208, "youngs_modulus_gpa": 102.956, "mean_coordination": 5.378, "mean_bond_length_angstrom": 2.027, "formation_energy_ev_per_atom": -1.841, "static_dielectric_constant": 13.24, "refractive_index": 2.065, "bulk_modulus_gpa": 111.636, "shear_modulus_gpa": 38.237, "electronic_dielectric_constant": 4.086, "hse06_gap_between_levels_at_gamma_ev": 2.684, "failures": [], "structure_from_the_learned_potential": {"cubic_cell_side_angstrom": 10.813, "positions_angstrom": {"Ga": [[0.605, 7.988, 7.481], [5.188, 10.7, 4.07], [3.647, 0.259, 6.418], [9.963, 0.836, 0.937], [5.258, 3.716, 6.181], [10.384, 6.165, 3.203], [4.392, 10.776, 1.162], [8.155, 7.448, 5.659], [7.575, 9.685, 0.055], [9.998, 8.766, 1.904], [10.723, 9.474, 9.995], [10.766, 5.489, 6.113], [9.027, 5.771, 8.416], [5.333, 6.919, 5.276]], "In": [[0.643, 0.417, 7.831], [6.994, 4.131, 10.169], [0.953, 6.327, 0.001], [8.718, 10.755, 4.627], [9.347, 3.764, 1.851], [2.531, 3.094, 7.064]], "O": [[9.808, 1.575, 8.561], [2.81, 3.152, 1.058], [0.655, 3.785, 6.231], [4.354, 4.568, 2.54], [5.178, 5.167, 10.253], [7.264, 5.779, 8.731], [0.115, 10.348, 1.827], [7.21, 8.63, 9.408], [8.881, 5.694, 5.454], [5.986, 5.166, 5.205], [4.85, 1.45, 2.66], [4.024, 4.511, 7.424], [10.454, 9.426, 8.201], [7.205, 0.517, 8.027], [0.058, 5.279, 1.671], [6.97, 0.403, 3.657], [10.752, 0.299, 4.301], [4.28, 1.753, 7.412], [9.888, 7.91, 3.462], [6.522, 7.565, 6.699], [3.751, 7.186, 6.365], [5.33, 10.239, 5.901], [9.298, 1.493, 5.919], [1.552, 2.575, 8.972], [5.11, 10.123, 8.663], [3.308, 0.138, 4.571], [9.707, 3.526, 3.974], [10.498, 5.331, 9.5], [3.637, 9.19, 0.393], [6.548, 2.983, 8.41], [8.285, 9.297, 6.026], [3.984, 7.125, 3.912], [9.798, 6.956, 7.228], [6.867, 7.506, 4.133], [7.166, 3.503, 2.682], [0.869, 6.01, 4.508], [1.347, 10.678, 9.92], [10.651, 8.053, 0.312], [8.854, 3.438, 10.676], [6.095, 2.414, 0.13], [6.298, 0.003, 0.678], [1.438, 6.222, 7.081], [4.465, 7.527, 9.045], [2.617, 0.527, 1.661], [2.501, 5.224, 9.813], [1.062, 8.712, 5.866], [3.912, 0.892, 10.27], [8.792, 1.578, 2.05], [1.554, 1.376, 6.277], [2.036, 8.713, 3.171], [4.81, 9.624, 2.641], [5.484, 7.33, 1.246], [6.979, 2.925, 5.805], [8.129, 8.765, 1.588], [9.203, 3.982, 7.801], [2.595, 10.171, 7.617], [1.6, 2.151, 3.491], [2.646, 6.556, 1.287], [9.218, 10.477, 10.554], [3.831, 3.078, 5.127], [7.591, 6.138, 0.445], [0.216, 2.237, 0.425], [1.834, 7.866, 9.028], [8.537, 5.598, 2.925]], "Sn": [[1.651, 10.731, 3.314], [6.608, 9.487, 7.374], [7.258, 7.029, 2.22], [5.512, 1.346, 9.082], [3.31, 9.324, 9.266], [3.182, 6.22, 8.14], [8.173, 2.231, 7.397], [7.748, 4.292, 4.456], [6.169, 6.963, 10.003], [0.167, 2.273, 4.971], [2.252, 7.49, 4.941], [3.465, 2.906, 3.145], [2.099, 1.619, 10.789], [10.44, 3.287, 9.401], [6.77, 1.672, 1.946], [3.733, 8.019, 2.102], [3.688, 4.916, 0.692]]}}, "structure_relaxed_by_dft": {"cubic_cell_side_angstrom": 10.798, "positions_angstrom": {"Ga": [[0.583, 7.979, 7.468], [5.199, 10.676, 4.069], [3.606, 0.277, 6.392], [9.953, 0.848, 0.908], [5.291, 3.661, 6.252], [10.357, 6.156, 3.214], [4.384, 10.765, 1.156], [8.168, 7.432, 5.685], [7.559, 9.668, 0.049], [9.978, 8.764, 1.92], [10.711, 9.459, 9.986], [10.737, 5.461, 6.106], [8.991, 5.776, 8.404], [5.33, 6.885, 5.286]], "In": [[0.636, 0.425, 7.815], [6.975, 4.128, 10.135], [0.951, 6.332, 0.009], [8.726, 10.726, 4.619], [9.338, 3.763, 1.831], [2.533, 3.105, 7.047]], "O": [[9.799, 1.589, 8.568], [2.833, 3.142, 1.061], [0.664, 3.764, 6.213], [4.356, 4.579, 2.555], [5.16, 5.157, 10.246], [7.219, 5.766, 8.7], [0.115, 10.343, 1.814], [7.2, 8.608, 9.384], [8.895, 5.668, 5.423], [5.996, 5.128, 5.249], [4.848, 1.452, 2.659], [4.02, 4.511, 7.444], [10.43, 9.426, 8.185], [7.206, 0.522, 8.03], [0.061, 5.273, 1.671], [6.979, 0.397, 3.649], [10.747, 0.298, 4.278], [4.287, 1.76, 7.4], [9.863, 7.912, 3.491], [6.51, 7.552, 6.703], [3.724, 7.163, 6.365], [5.318, 10.229, 5.905], [9.33, 1.46, 5.936], [1.557, 2.59, 8.953], [5.111, 10.11, 8.666], [3.301, 0.113, 4.545], [9.689, 3.5, 3.961], [10.474, 5.354, 9.486], [3.618, 9.173, 0.393], [6.517, 3.001, 8.346], [8.265, 9.298, 6.026], [3.992, 7.112, 3.909], [9.723, 6.988, 7.209], [6.865, 7.468, 4.141], [7.132, 3.499, 2.669], [0.88, 6.001, 4.505], [1.336, 10.683, 9.906], [10.616, 8.038, 0.325], [8.839, 3.441, 10.639], [6.097, 2.407, 0.104], [6.283, 0.009, 0.674], [1.387, 6.197, 7.116], [4.45, 7.518, 9.029], [2.609, 0.529, 1.646], [2.486, 5.211, 9.81], [1.056, 8.699, 5.847], [3.904, 0.902, 10.243], [8.779, 1.589, 2.026], [1.587, 1.363, 6.263], [2.028, 8.695, 3.154], [4.814, 9.602, 2.635], [5.473, 7.317, 1.24], [7.005, 2.87, 5.774], [8.107, 8.758, 1.598], [9.202, 3.992, 7.763], [2.586, 10.145, 7.607], [1.614, 2.166, 3.486], [2.638, 6.548, 1.299], [9.194, 10.469, 10.521], [3.851, 3.07, 5.14], [7.59, 6.137, 0.435], [0.223, 2.268, 0.429], [1.814, 7.863, 9.034], [8.52, 5.581, 2.909]], "Sn": [[1.653, 10.714, 3.291], [6.598, 9.476, 7.368], [7.243, 7.017, 2.218], [5.512, 1.345, 9.065], [3.306, 9.312, 9.254], [3.157, 6.211, 8.142], [8.182, 2.223, 7.383], [7.733, 4.271, 4.443], [6.151, 6.952, 9.988], [0.178, 2.262, 4.952], [2.252, 7.484, 4.919], [3.481, 2.911, 3.161], [2.099, 1.631, 10.768], [10.438, 3.311, 9.381], [6.763, 1.667, 1.939], [3.732, 8.008, 2.1], [3.679, 4.914, 0.705]]}}, "run_times": ["r²SCAN response to a field in our DFT code, 4 runs (98 to 101 atoms): 27 to 34 s each on one H100."]}